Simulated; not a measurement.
{"formula": "SrSnO3", "space_group": "Cmcm", "property": "spin–orbit splittings at the band edges", "method": {"name": "r²SCAN with spin–orbit coupling", "program": "dft", "known_error": "In our tests on 11 semiconductors with no atom heavier than tellurium, r²SCAN's split-off energies were typically 5% under the measured ones (in Carrier and Wei, arXiv:cond-mat/0403409), while its gaps are usually too narrow, and its spin splittings have had only one test against measurement (Sakano et al., arXiv:1205.3005)."}, "notes": ["The bands, and so the gap, were made self-consistent with spin–orbit coupling, with no atom moved.", "The crystal has an inversion, which with time reversal keeps every level twofold, so no band's spins are split.", "Coordinates of k are in the reciprocal axes of the conventional cell.", "The remaining notes are on the crystal's structure and ground state.", "The gap in r²SCAN is typically 20 to 30% too narrow, by our tests."], "structure": {"cell": {"a": 3.187, "b": 10.78, "c": 7.706}, "sites": [["Sr", "4c", 0, 0.2562, 0.25], ["Sn", "4a", 0, 0, 0], ["O", "4c", 0, 0.9337, 0.25], ["O", "8f", 0, 0.3748, 0.5489]], "relaxed_in": "r²SCAN", "starting_structure": "a calculated one from the Alexandria database"}, "values": {"r²SCAN_gap_without_the_coupling_eV": 3.13, "r²SCAN_gap_with_the_coupling_eV": 3.14, "valence_top_at": "near k = (0.18, 0, 0.38)", "conduction_bottom_at": "Γ", "valence_spin_splitting_meV": 0, "valence_spin_splitting_coefficient_α_eV_Å": 0, "conduction_spin_splitting_meV": 0, "conduction_spin_splitting_coefficient_α_eV_Å": 0}, "measured": ["Measured on SrSnO3 (Pnma): band gap 3.9 eV (powder, 295 K, UV-Vis-NIR reflectance).", "Measured on SrSnO3 (Pnma): band gap 4.0 eV (approximate value)."], "ground_state": {"method": "r²SCAN", "program": "dft", "energy_above_hull_meV_per_atom": 68, "magnetic_order": "none"}, "notes_on_the_results": {"notes": ["Without the coupling, neither edge is a threefold level that lies clear of the other bands, so no split-off energy is given.", "The remaining notes are on the crystal's structure and ground state.", "The crystal lies 68 meV per atom above another structure of this formula, a measured one (COD 9014162) in space group Pnma."]}, "run_times": {"this_property": ["r²SCAN+SOC single point with band energies (10 atoms, 80 k-points, with a search for the band edges over many further k-points): 10 s on 16 vCPUs (AMD EPYC)."]}}